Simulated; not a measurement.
{"formula": "CuPt2S4", "space_group": "P2/m", "property": "phonon spectrum", "method": {"name": "harmonic phonons by finite displacements in r²SCAN", "program": "The DFT code for the forces and phonopy 4.13 for the interpolation, with our own scripts for the force constants and sums", "known_error": "In our tests of r²SCAN on insulators without moments, the highest optical frequency at Γ, without any longitudinal shift, was typically 1.3% from the measured one (91 crystals) and the entropy at 298 K 1.2% (62), with nine in ten within about 6 and 4%, but one soft polar mode was 30% too low."}, "notes": ["The force constants are from frozen waves at 8 distinct wavevectors, on a superlattice that is at least 12 Å across.", "The LO–TO splitting is from Born charges and ε∞ found by perturbation theory with r²SCAN.", "The sums over the modes are given whether or not the crystal survives to each temperature, and leave out anharmonicity and thermal expansion.", "An instability between the calculated wavevectors could be missed, as could a weak one to a uniform strain.", "The Debye temperature is that of a Debye spectrum with the same mean frequency, and can lie far from the usual one, which rests on the sound waves.", "The dispersion's lines are in the reciprocal axes of the conventional cell, and run from Γ up to the wave that doubles the primitive cell. A point with * is interpolated, which is least sure for the lowest branches, and can make a real mode imaginary. At ζ = 0 the longitudinal modes have their shift for that direction.", "Wavevectors q are in the reciprocal axes of the conventional cell.", "The values leave out spin–orbit coupling.", "The remaining notes are on the crystal's structure and ground state.", "r²SCAN puts Cu's and Ag's filled d levels too high, so such a compound's gap is typically 0.6 to 1.1 eV too narrow, and can close."], "structure": {"cell": {"a": 6.23, "b": 6.931, "c": 6.417, "beta": 115.22}, "sites": [["Cu", "2m", 0.1612, 0, 0.3577], ["Pt", "1b", 0, 0.5, 0], ["Pt", "1h", 0.5, 0.5, 0.5], ["Pt", "2j", 0.5, 0.2484, 0], ["S", "2m", 0.2468, 0, 0.755], ["S", "2n", 0.2366, 0.5, 0.783], ["S", "4o", 0.2834, 0.2676, 0.2308]], "relaxed_in": "r²SCAN", "starting_structure": "a calculated one from the Materials Project"}, "values": {"has_imaginary_modes": false, "highest_frequency_cm-1": 399, "optical_frequencies_at_gamma_cm-1": [74, 91, 99, 105, 113, 117, 128, 134, 135, 136, 137, 143, 154, 179, 190, 229, 257, 273, 274, 290, 292, 300, 303, 314, 314, 316, 318, 324, 325, 328, 333, 342, 345, 357, 360, 361, 364, 371, 397], "frequencies_at_zone_boundary_cm-1": {"q = (0, 0, 1/2)": [44, 58, 74, 75, 92, 95, 98, 110, 112, 116, 126, 131, 137, 138, 143, 148, 173, 178, 249, 251, 279, 281, 300, 303, 304, 305, 306, 309, 312, 317, 319, 324, 330, 343, 344, 346, 348, 348, 356, 360, 387, 392], "q = (0, 1/2, 0)": [51, 56, 64, 70, 77, 92, 95, 115, 122, 123, 126, 136, 138, 138, 138, 156, 160, 187, 247, 254, 263, 283, 288, 292, 300, 308, 311, 311, 318, 320, 327, 329, 329, 340, 343, 345, 353, 358, 358, 365, 378, 382], "q = (1/2, 0, 1/2)": [54, 61, 71, 80, 86, 94, 106, 108, 108, 115, 117, 125, 130, 131, 149, 159, 174, 194, 234, 248, 275, 285, 285, 292, 295, 306, 312, 314, 316, 316, 323, 329, 332, 343, 346, 349, 351, 353, 355, 370, 383, 392], "q = (1/2, 1/2, 1/2)": [55, 70, 80, 80, 91, 101, 102, 105, 115, 116, 124, 128, 129, 142, 144, 150, 152, 187, 251, 258, 259, 282, 291, 294, 304, 304, 308, 308, 318, 318, 324, 331, 333, 340, 347, 351, 355, 356, 358, 364, 378, 378], "q = (1/2, 0, 0)": [57, 63, 78, 88, 91, 96, 102, 105, 114, 114, 123, 128, 133, 140, 142, 155, 157, 183, 241, 250, 288, 289, 294, 295, 300, 306, 308, 308, 316, 317, 323, 326, 331, 337, 338, 346, 349, 355, 355, 364, 380, 399], "q = (0, 1/2, 1/2)": [64, 72, 80, 87, 90, 96, 105, 108, 113, 116, 122, 131, 134, 137, 143, 146, 152, 176, 256, 257, 274, 292, 293, 298, 300, 300, 309, 315, 316, 320, 321, 325, 331, 339, 342, 344, 351, 352, 354, 366, 371, 383], "q = (1/2, 1/2, 0)": [71, 78, 83, 92, 93, 98, 103, 109, 119, 119, 119, 130, 135, 137, 142, 145, 153, 161, 254, 257, 273, 289, 296, 297, 307, 307, 308, 309, 312, 317, 322, 324, 335, 338, 340, 340, 349, 359, 360, 369, 370, 385]}, "dispersion_cm-1": {"(ζ, 0, 0)": {"ζ = 0": [0, 0, 0, 74, 91, 99, 105, 113, 117, 128, 134, 136, 137, 137, 143, 154, 179, 190, 229, 257, 273, 274, 290, 292, 300, 303, 314, 314, 316, 321, 324, 325, 328, 333, 342, 346, 358, 360, 361, 365, 371, 397], "ζ = 1/4*": [36, 39, 66, 75, 92, 99, 101, 111, 114, 118, 127, 130, 138, 139, 144, 154, 173, 185, 241, 249, 278, 279, 294, 299, 299, 303, 311, 313, 315, 316, 325, 326, 329, 336, 342, 345, 352, 357, 359, 364, 376, 398], "ζ = 1/2": [57, 63, 78, 88, 91, 96, 102, 105, 114, 114, 123, 128, 133, 140, 142, 155, 157, 183, 241, 250, 288, 289, 294, 295, 300, 306, 308, 308, 316, 317, 323, 326, 331, 337, 338, 346, 349, 355, 355, 364, 380, 399]}, "(0, ζ, 0)": {"ζ = 0": [0, 0, 0, 74, 91, 99, 106, 113, 117, 128, 134, 135, 136, 137, 143, 154, 179, 190, 229, 257, 273, 274, 290, 292, 300, 303, 314, 315, 316, 318, 325, 328, 328, 333, 343, 345, 357, 360, 363, 364, 371, 397], "ζ = 1/4*": [27, 30, 57, 72, 85, 92, 99, 113, 119, 127, 133, 135, 137, 137, 140, 157, 169, 188, 235, 260, 267, 278, 290, 292, 300, 305, 312, 314, 317, 317, 325, 330, 330, 338, 342, 345, 356, 356, 361, 367, 372, 392], "ζ = 1/2": [51, 56, 64, 70, 77, 92, 95, 115, 122, 123, 126, 136, 138, 138, 138, 156, 160, 187, 247, 254, 263, 283, 288, 292, 300, 308, 311, 311, 318, 320, 327, 329, 329, 340, 343, 345, 353, 358, 358, 365, 378, 382]}, "(0, 0, ζ)": {"ζ = 0": [0, 0, 0, 74, 91, 99, 105, 113, 117, 128, 134, 135, 136, 137, 143, 154, 179, 190, 229, 257, 273, 274, 290, 292, 300, 303, 314, 314, 316, 319, 324, 325, 328, 333, 342, 345, 357, 360, 361, 365, 371, 397], "ζ = 1/4*": [29, 32, 60, 75, 93, 96, 98, 112, 115, 120, 129, 136, 136, 142, 145, 147, 178, 183, 239, 255, 276, 276, 292, 300, 301, 304, 311, 312, 316, 319, 323, 324, 327, 335, 343, 344, 353, 357, 358, 362, 379, 396], "ζ = 1/2": [44, 58, 74, 75, 92, 95, 98, 110, 112, 116, 126, 131, 137, 138, 143, 148, 173, 178, 249, 251, 279, 281, 300, 303, 304, 305, 306, 309, 312, 317, 319, 324, 330, 343, 344, 346, 348, 348, 356, 360, 387, 392]}}, "density_of_states": {"bin_width_cm-1": 20, "percent_of_modes": [0, 1, 2, 6, 6, 8, 9, 6, 2, 1, 0, 0, 4, 2, 8, 13, 10, 11, 5, 3]}, "mean_frequency_cm-1": 233, "mean_frequency_by_element_cm-1": {"Cu": 119, "Pt": 145, "S": 305}, "debye_temperature_of_the_mean_frequency_K": 446, "widest_gap_cm-1": 35, "branch_groups": [{"branches": 18, "range_cm-1": [0, 194], "kinetic_energy_percent": {"Pt": 58, "Cu": 32, "S": 11}}, {"branches": 24, "range_cm-1": [229, 399], "kinetic_energy_percent": {"S": 92}}], "zero_point_energy_meV_per_atom": 43.2, "vibrational_free_energy_meV_per_atom": {"50 K": 43, "100 K": 40, "200 K": 26, "298 K": 2, "600 K": -111, "1000 K": -320}, "vibrational_entropy_J_per_K_mol_atoms": {"50 K": 2.5, "100 K": 8.1, "200 K": 18.9, "298 K": 27.3, "600 K": 43.6, "1000 K": 56.1}, "isochoric_heat_capacity_J_per_K_mol_atoms": {"50 K": 5.0, "100 K": 11.7, "200 K": 19.4, "298 K": 22.1, "600 K": 24.2, "1000 K": 24.7}, "isochoric_specific_heat_at_298_K_J_per_g_K": 0.266, "mean_on_site_force_constant_N_per_m": {"Cu": 62, "Pt": 311, "S": 184}, "rms_displacement_along_one_axis_at_298_K_Å": {"Cu": 0.109, "Pt": 0.065, "S": 0.075}, "rms_displacement_along_one_axis_at_0_K_Å": {"Cu": 0.05, "Pt": 0.028, "S": 0.045}, "rms_displacement_by_axis_at_298_K_Å": {"Cu": {"a": 0.102, "b": 0.093, "c": 0.115}, "Pt": {"a": 0.065, "b": 0.062, "c": 0.066}, "S": {"a": 0.076, "b": 0.072, "c": 0.077}}}, "ground_state": {"method": "r²SCAN", "program": "dft", "energy_above_hull_meV_per_atom": 0, "magnetic_order": "none"}, "notes_on_the_results": {"notes": ["The optical frequencies at Γ are without the shift of the longitudinal modes, which takes none above the highest.", "The zone's boundary is listed only where a wave doubles the cell. The softest mode there has 69% of its kinetic energy on Pt and 24% on S, and moves the atoms mostly along a."]}, "run_times": {"this_property": ["r²SCAN single point, 118 runs: from 16 s (14 atoms, 256 k-points) to 2.0 min (28 atoms, 128 k-points) on 16 vCPUs, summing to 1.7 h.", "r²SCAN DFPT permittivity and Born charges with their ground state (14 atoms, 168 k-points, further k-points of its own for the field's response): 3.0 min on 16 vCPUs (AMD EPYC).", "phonopy, phonon spectrum and thermal properties from given force constants (14 atoms): 9 s on 4 vCPUs (Intel Xeon).", "phonopy, phonon density of states from given force constants (14 atoms): 3 s on 4 vCPUs (Intel Xeon).", "phonopy, phonon dispersion from given force constants (14 atoms): 2 s on 4 vCPUs (Intel Xeon).", "Together these used 29 vCPU-hours."]}}